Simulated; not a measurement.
{"formula": "Mo3Cr3C", "space_group": "Fd-3m", "property": "Bader charges", "method": {"name": "r²SCAN, with Bader's analysis of the density", "program": "our DFT code", "known_error": "In our tests on over 100 crystals, our DFT code's and VASP's mean charges of an element differed by 0.01 e in the median, and by about 0.3 e at most, in perchlorates, where our DFT code's match a calculation with all the electrons."}, "notes": ["Sites are numbered by element in the order of the structure's list, and are given only where an element's atoms differ by 0.05 e or more.", "A Bader charge is not an oxidation state: in a salt it's usually smaller, and in an alloy it also counts how the atoms share the space.", "Our own script averages the atoms' charges, and gives any maximum of the density on a bond between two like atoms of a non-metal or metalloid to those atoms.", "Electrons between the atoms, as in an electride, count as an atom's unless the density has a maximum there.", "The remaining notes are on the crystal's structure and ground state.", "r²SCAN puts the magnetic metals Cr, Fe and Co too low in energy beside many of their compounds, so one that has been made can seem unstable, most of all where that element is among its competing phases.", "r²SCAN can give a metal moments that are too large, or that the real one lacks, and can choose the wrong order."], "structure": {"origin_choice": 2, "cell": {"a": 11.224}, "sites": [["Mo", "48f", 0.432, 0.125, 0.125], ["Cr", "16c", 0, 0, 0], ["Cr", "32e", 0.2074, 0.2074, 0.2074], ["C", "16d", 0.5, 0.5, 0.5]], "relaxed_in": "r²SCAN", "starting_structure": "a calculated one from the Alexandria database"}, "values": {"mean_charges_e": {"Mo": 0.47, "Cr": 0.07, "C": -1.61}, "charges_of_unlike_sites_e": {"Cr1": 0.0, "Cr2": 0.11}, "mean_basin_volumes_Å3": {"Mo": 14.7, "Cr": 11.6, "C": 9.5}}, "ground_state": {"method": "r²SCAN", "program": "our DFT code", "energy_above_hull_meV_per_atom": 148, "magnetic_order": "ferrimagnetic"}, "run_times": {"this_property": ["Our DFT code, r²SCAN single point with Bader charges (28 atoms, 7×7×7 k-mesh, spin-polarised): 54 s on 16 vCPUs (AMD EPYC)."]}}